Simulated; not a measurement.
{"formula": "Ni2Rh2Ir5", "space_group": "C2/m", "property": "relaxed structure and formation energy", "method": {"name": "r²SCAN", "program": "our DFT code", "known_error": "On magnetic metals in our tests, it missed measured formation enthalpies by 0.08 eV per atom and volumes by 2% on average. Its competing phases and elements may have used any of our builds. Put on one zero, their energies agreed within 0.13 meV per atom in nine of ten, but about one magnetic run in fifty ended in another state."}, "notes": ["A learned potential took the relaxation's first steps, and DFT finished it. No distortion of lower symmetry was looked for, except any that an order of spins or orbitals brings, so the crystal may be unstable against one.", "The values with spin–orbit coupling rest on a further run, with no atom moved and the spins started along c. All the others leave it out. In our tests on six compounds, our DFT code and VASP differed by 0.01 eV per atom on average in the coupling's effect on the formation energy.", "The hull is built from a list of measured and predicted phases of these elements, in the same method. Most of those were relaxed by a learned potential and then loosely by DFT, which in a few left the potential's cell as it was.", "In our tests the cohesive energies of 22 transition metals missed by 0.4 eV per atom on average, and a compound carries its elements' errors in proportion.", "The states at the Fermi level are averaged over about 0.1 eV.", "A label such as Ir1 counts that element's sites, in the structure's order.", "The formation energy is relative to ferromagnetic fcc Ni, fcc Rh and fcc Ir.", "Our list of phases has no other structure of this formula, so none was compared.", "r²SCAN can give a metal moments that are too large, or that the real one lacks, and can choose the wrong order."], "structure": {"cell": {"a": 11.33, "b": 3.769, "c": 5.986, "beta": 109.02}, "sites": [["Ni", "4i", 0.4436, 0, 0.6721], ["Rh", "4i", 0.1099, 0, 0.6599], ["Ir", "2a", 0, 0, 0], ["Ir", "4i", 0.2238, 0, 0.33], ["Ir", "4i", 0.3362, 0, 0.0048]], "relaxed_in": "r²SCAN", "before_relaxation": {"source": "a calculated one from the Alexandria database", "space_group": "C2/m", "cell": {"a": 11.45, "b": 3.799, "c": 6.039, "beta": 109.05}, "sites": [["Ni", "4i", 0.4432, 0, 0.6737], ["Rh", "4i", 0.1106, 0, 0.6605], ["Ir", "2a", 0, 0, 0], ["Ir", "4i", 0.2233, 0, 0.3299], ["Ir", "4i", 0.336, 0, 0.0044]]}}, "values": {"formation_energy_eV_per_atom": 0.026, "energy_above_hull_meV_per_atom": 51, "cohesive_energy_eV_per_atom": 6.17, "band_gap_eV": 0.0, "states_at_fermi_level_per_eV_per_atom": 1.05, "unenhanced_sommerfeld_coefficient_mJ_per_K2_per_mol_of_atoms": 2.48, "density_g_per_cm3": 17.65, "volume_Å3_per_atom": 13.43, "magnetic_order": "antiferromagnetic", "kind_of_order_is_decided_in_this_method": true, "net_moment_μB_per_formula_unit": 0.0, "formation_energy_with_spin_orbit_eV_per_atom": 0.014, "band_gap_with_spin_orbit_eV": 0.0, "states_at_fermi_level_with_spin_orbit_per_eV_per_atom": 1.08, "dimensions_of_bonding": 3, "is_polar": false, "nearest_neighbours_Å": {"Rh–Rh": 2.6, "Ni–Ir": 2.61, "Ir–Ir": 2.65}, "neighbours": {"Ni": "7 Ir at 2.61 to 2.67 Å, 4 Rh (2 at 2.66 and 2 at 2.68 Å) and 1 Ni at 2.76 Å [cuboctahedron]", "Rh": "1 Rh at 2.60 Å, 7 Ir at 2.65 to 2.72 Å and 4 Ni (2 at 2.66 and 2 at 2.68 Å) [cuboctahedron]", "Ir1": "4 Ni at 2.64 Å, 6 Ir (4 at 2.65 and 2 at 2.66 Å) and 2 Rh at 2.71 Å [cuboctahedron]", "Ir2": "6 Ir at 2.65 to 2.69 Å, 3 Rh (2 at 2.65 and 1 at 2.69 Å) and 3 Ni (1 at 2.66 and 2 at 2.67 Å) [cuboctahedron]", "Ir3": "2 Ni at 2.61 and 2.65 Å, 7 Ir (3 at 2.65, 2 at 2.67 and 2 at 2.70 Å) and 3 Rh (2 at 2.67 and 1 at 2.72 Å) [cuboctahedron]"}, "lowest_mixture_of_other_formulas": [{"formula": "NiIr", "space_group": "I4_1/amd", "share_of_atoms": 0.444, "formation_energy_eV_per_atom": -0.021, "structure_is_from": "Alexandria"}, {"formula": "Rh4Ir5", "space_group": "I4/mmm", "share_of_atoms": 0.333, "formation_energy_eV_per_atom": -0.028, "structure_is_from": "OQMD"}, {"formula": "RhIr2", "space_group": "Immm", "share_of_atoms": 0.222, "formation_energy_eV_per_atom": -0.027, "structure_is_from": "Alexandria"}], "energy_above_that_mixture_meV_per_atom": 51}, "run_times": {"relaxation_and_ground_state": ["The learned potential PET-OMat, first guess at the structure, which DFT may not use (9 atoms): 7 s on 4 vCPUs (Intel Xeon).", "Our DFT code, r²SCAN single point, 5 runs (9 atoms): from 14 s (270 k-points, light settings) to 58 s (270 k-points, spin-polarised, light settings) on 4 vCPUs (Intel Xeon), summing to 2.4 min.", "Our DFT code, r²SCAN single point, 13 runs (spin-polarised): from 8 s (9 atoms, 288 k-points, light settings) to 63 s (18 atoms, 144 k-points, light settings) on 16 vCPUs, summing to 5.9 min.", "Our DFT code, r²SCAN relaxation, 3 runs (spin-polarised): from 18 s (9 atoms, 360 k-points, 5 steps) to 2.0 min (18 atoms, 392 k-points, 4 steps) on 16 vCPUs, summing to 3.0 min.", "Our DFT code, r²SCAN single point with band energies (18 atoms, 392 k-points, bands at 270 k-points, spin-polarised): 73 s on 16 vCPUs (AMD EPYC).", "Our DFT code, r²SCAN single point with density of states (18 atoms, 80 k-points, 640-point k-mesh for the density of states, spin-polarised): 65 s on 16 vCPUs (Intel Xeon).", "Our DFT code, r²SCAN+SOC single point with density of states (18 atoms, 80 k-points, 640-point k-mesh for the density of states): 93 s on 16 vCPUs (AMD EPYC).", "Together these used 3.6 vCPU-hours."]}}